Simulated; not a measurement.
{"film": "hydrogenated amorphous silicon, with 10% H", "guest": "Os", "method": "Plane-wave PAW DFT in our DFT code, at Γ, in fixed periodic cells with one added atom of the guest. Many starts were proposed by a learned potential, and r²SCAN found every structure here, with a cutoff of 330 eV, coarse grids and a held total spin. Energies are single points at those structures, with a free spin and the program's search for lower electronic states, in r²SCAN, r²SCAN+rVV10 and PBEsol at 570 eV, and in HSE06 and DD-PBE0 at 510 eV. (The cutoffs are smooth, and the program's warnings quote their upper ends, 10% higher.) Another method may prefer another site, spin or path than r²SCAN's. DD-PBE0 is PBE0 with 1/ε∞ of exact exchange, here 0.09. A full shell with a wide gap was tested for a magnetic state only in r²SCAN. There is no spin–orbit coupling, and no thermal or zero-point term. A cell's highest filled and lowest empty Kohn–Sham levels are given where they lie at the guest, shifted for its images, which can put them outside the gap.", "cells": "The film is modelled by 6 periodic cells, with no surface, which were chosen from 20 for a low energy, a wide gap and few dangling bonds. First learned NEP potentials quenched them from the melt at a median rate of about 20 K/ps and a chosen density, with springs against gas molecules, and the learned PET-MAD-S 1.6 annealed those. r²SCAN, in an earlier build of our DFT code, then aged each by keeping whichever of over 100 local disturbances lowered it, and r²SCAN+rVV10 relaxed it to zero stress. This record uses 3 of them.", "check_against_measurements": "We found no measured energy of solution or charge level to check these against. Ten ions' bonds in silica, two silicate glasses and As₂Se₃ were a mean of 3.7% from those in X-ray absorption, and mostly too long, which missed our mark of 3%. The measured ions have compensating charges nearby, which these lack, and six are in a glass of another composition.", "known_errors": "Cells scatter by a median 0.14 eV, and in 10 trials another seed's first search moved the stablest energy by a mean of 0.15 eV (each about 6% of a typical one), and at worst by 0.65 eV. In cells four times as large, 9 energies at charge +1 moved by a mean of 0.02 eV (about 1%), 16 at +2 by 0.10 eV (2%), and 10 at higher charges by 0.25 eV (5%), and at worst by 0.53 eV. About a tenth of charged sites have a potential that is centred away from the guest, and can be further off. VASP's r²SCAN, at the same structures, differed from 21 energies of solution by a mean of 0.04 eV (1.5%). A search twice as hard found a site over 0.1 eV lower for 16 of 81 charges, and ended that much higher for 3. Real films have rarer and deeper sites, and other defects, than a few small cells do, and their density may differ.", "film_alone": {"atoms_in_a_cell": {"H": 12, "Si": 108}, "density_g_per_cm3": 2.16, "r²SCAN_permittivity_at_Γ_as_a_median_of_three_cells": {"static": 11.52, "optical": 11.04}, "gap_at_Γ_eV": {"r²SCAN": 1.27, "r²SCAN+rVV10": 1.26, "PBEsol": 1.04, "HSE06": 1.65, "DD-PBE0": 1.51}}, "definitions": "An energy of solution is that of moving one atom from its own crystal (hcp Os, relaxed in each semilocal method on a dense mesh), or from the vacuum, to the lowest site found in a cell. Any electrons go to or from the middle of that method's gap. A real contact sets another Fermi level, and each eV higher adds the charge × 1 eV, so a negative energy needn't mean that the metal dissolves. A charge is the whole cell's, and needn't be the guest's oxidation state. Its images are corrected by Kumagai and Oba's scheme. Charges from −1 to +4 were tried. A learned potential relaxed over 100 starts in a cell, in its voids and its bonds, and at each charge r²SCAN relaxed the lowest few and some others. In cell 3 r²SCAN also started from low sites found there for Sc. The guest replaces no atom, so a slow reaction with the film could end lower. A charge has values only if r²SCAN leaves no loose electron, hole or spin in the film in at least half of the cells, though the film's own bonds may take up or give a pair of electrons. A level under 0 or over the gap lies in a band. Two of the film's atoms count as bonded up to 0.33 Å over their covalent radii's sum, unless both are Si, Ge, B or P and they share two or more N, O or C neighbours. A bond is listed as broken or made only if their distance also changes by over 0.5 Å, and a metal's contacts with metals, Si or Ge aren't listed.", "stablest_charge_at_mid-gap": {"r²SCAN": "0", "r²SCAN+rVV10": "0", "PBEsol": "0", "HSE06": "0", "DD-PBE0": "0"}, "its_mean_energy_of_solution_eV": {"from_its_crystal": {"r²SCAN": -0.33, "r²SCAN+rVV10": -0.26, "PBEsol": -0.21}, "from_the_free_atom": {"r²SCAN": -8.41, "r²SCAN+rVV10": -8.82, "PBEsol": -9.67, "HSE06": -7.82, "DD-PBE0": -8.28}}, "references'_moments_μB": {"the_free_atom": 4.0}, "mean_charge_levels_over_the_valence_edge_eV": {"r²SCAN": {"+4/+2": -0.53, "+2/+1": -0.02, "+1/0": 0.06, "0/−1": 0.89}, "r²SCAN+rVV10": {"+4/+2": -0.53, "+2/+1": 0.0, "+1/0": 0.07, "0/−1": 0.88}, "PBEsol": {"+4/+2": -0.54, "+2/+1": 0.1, "+1/0": 0.11, "0/−1": 0.77}, "HSE06": {"+4/+2": -0.37, "+2/+1": 0.15, "+1/0": 0.2, "0/−1": 1.12}, "DD-PBE0": {"+4/+2": -0.37, "+2/+1": 0.18, "+1/0": 0.23, "0/−1": 1.04}}, "methods_agree_on": {"the_stablest_charge": true, "the_sign_from_its_crystal": true, "the_sign_from_the_free_atom": true}, "by_charge": {"−1": {"mean_from_its_crystal_eV": {"r²SCAN": -0.07, "r²SCAN+rVV10": -0.01, "PBEsol": 0.04}, "mean_from_the_free_atom_eV": {"r²SCAN": -8.16, "r²SCAN+rVV10": -8.57, "PBEsol": -9.42, "HSE06": -7.52, "DD-PBE0": -7.99}, "r²SCAN_lowest_sites": {"cell 1": {"from_its_crystal_eV": -0.08, "charge_correction_in_that_eV": 0.12, "film's_bonds_changed": {"broken": {"Si–Si": 2}}, "neighbours_Å": "Si 2.24, Si 2.35, Si 2.38, Si 2.38, Si 2.62, Si 2.64", "cell's_moment_μB": 1.0, "guest's_Hirshfeld_moment_μB": 0.29, "atoms_within_3.6_Å_of_the_guest_xyz": "Si 0.00 -0.99 2.01; Si 1.97 -0.41 -1.23; Si -2.37 -0.08 -0.16; Si -0.08 1.77 1.59; Si 0.21 -2.17 -1.45; Si -1.40 -0.65 -2.15; Si -0.60 1.32 -3.23; Si 0.53 3.03 -1.78"}, "cell 2": {"from_its_crystal_eV": -0.44, "charge_correction_in_that_eV": 0.1, "film's_bonds_changed": {"broken": {"Si–Si": 4}, "made": {"Si–Si": 4}}, "neighbours_Å": "Si 2.29, Si 2.34, Si 2.36, Si 2.37, Si 2.43, Si 2.55", "cell's_moment_μB": 1.0, "guest's_Hirshfeld_moment_μB": 0.36, "atoms_within_3.6_Å_of_the_guest_xyz": "Si -1.33 -0.57 1.78; Si -2.22 0.61 -0.39; Si 0.22 -2.27 -0.61; Si 1.09 0.55 2.03; Si 0.89 2.25 0.22; Si -0.49 0.16 -2.50"}, "cell 3": {"from_its_crystal_eV": 0.29, "charge_correction_in_that_eV": 0.12, "film's_bonds_changed": {"broken": {"Si–H": 1, "Si–Si": 5}, "made": {"Si–Si": 4}}, "neighbours_Å": "H 1.62, Si 2.36, Si 2.45, Si 2.46, Si 2.49, Si 2.54, Si 2.56, Si 2.74", "cell's_moment_μB": 1.0, "atoms_within_3.6_Å_of_the_guest_xyz": "H -0.59 -1.22 0.89; Si 0.41 2.32 0.10; Si -2.40 0.02 -0.50; Si -0.24 -0.74 -2.33; Si -0.32 0.94 2.29; Si 1.72 -1.62 -0.92; Si 2.04 -0.95 1.23; Si 0.19 1.61 -2.21; H -0.74 3.27 0.32"}}}, "0": {"mean_from_its_crystal_eV": {"r²SCAN": -0.33, "r²SCAN+rVV10": -0.26, "PBEsol": -0.21}, "mean_from_the_free_atom_eV": {"r²SCAN": -8.41, "r²SCAN+rVV10": -8.82, "PBEsol": -9.67, "HSE06": -7.82, "DD-PBE0": -8.28}, "r²SCAN_lowest_sites": {"cell 1": {"from_its_crystal_eV": -0.23, "film's_bonds_changed": {"broken": {"Si–Si": 2}}, "neighbours_Å": "Si 2.26, Si 2.33, Si 2.42, Si 2.42, Si 2.61, Si 2.64", "cell's_moment_μB": 0, "lowest_empty_level": {"over_the_film's_valence_edge_eV": 0.72, "share_on_the_guest": 0.21}, "atoms_within_3.6_Å_of_the_guest_xyz": "Si -0.08 -1.00 2.02; Si 1.96 -0.48 -1.18; Si -0.07 1.74 1.68; Si -2.42 -0.11 -0.09; Si 0.13 -2.21 -1.38; Si -1.47 -0.70 -2.08; Si 0.54 2.97 -1.69; Si -0.63 1.27 -3.16"}, "cell 2": {"from_its_crystal_eV": -0.67, "film's_bonds_changed": {"broken": {"Si–Si": 4}, "made": {"Si–Si": 4}}, "neighbours_Å": "Si 2.29, Si 2.33, Si 2.38, Si 2.39, Si 2.46, Si 2.61", "cell's_moment_μB": 0, "atoms_within_3.6_Å_of_the_guest_xyz": "Si -1.29 -0.59 1.80; Si -2.20 0.63 -0.44; Si 0.15 -2.30 -0.61; Si 1.06 0.57 2.07; Si 0.86 2.29 0.25; Si -0.54 0.17 -2.54"}, "cell 3": {"from_its_crystal_eV": -0.08, "film's_bonds_changed": {"broken": {"Si–H": 1, "Si–Si": 4}, "made": {"Si–Si": 3}}, "neighbours_Å": "H 1.62, Si 2.37, Si 2.38, Si 2.50, Si 2.50, Si 2.53, Si 2.61, Si 2.84", "cell's_moment_μB": 0, "lowest_empty_level": {"over_the_film's_valence_edge_eV": 1.0, "share_on_the_guest": 0.14}, "atoms_within_3.6_Å_of_the_guest_xyz": "H -0.59 -1.18 0.93; Si 0.11 -0.67 -2.27; Si 0.43 2.34 0.10; Si -2.42 -0.13 -0.62; Si 2.01 -0.87 1.20; Si -0.31 1.03 2.29; Si 1.82 -1.61 -0.94; Si 0.24 1.70 -2.26; H -0.71 3.28 0.34"}}}, "+1": {"mean_from_its_crystal_eV": {"r²SCAN": 0.25, "r²SCAN+rVV10": 0.3, "PBEsol": 0.2}, "mean_from_the_free_atom_eV": {"r²SCAN": -7.84, "r²SCAN+rVV10": -8.26, "PBEsol": -9.27, "HSE06": -7.19, "DD-PBE0": -7.75}, "r²SCAN_lowest_sites": {"cell 1": {"from_its_crystal_eV": 0.33, "charge_correction_in_that_eV": 0.1, "film's_bonds_changed": "none", "neighbours_Å": "Si 2.42, Si 2.43, Si 2.46, Si 2.47, Si 2.48, Si 2.61, Si 2.65, Si 3.04", "cell's_moment_μB": 1.0, "guest's_Hirshfeld_moment_μB": 0.23, "atoms_within_3.6_Å_of_the_guest_xyz": "Si 0.04 1.00 2.21; Si 1.63 -1.54 -0.94; Si -0.20 -1.54 1.90; Si -2.28 -0.95 0.13; Si 0.84 1.92 -1.33; Si -1.12 -1.62 -1.71; Si -0.47 2.56 0.49; Si -0.65 0.29 -2.95"}, "cell 2": {"from_its_crystal_eV": -0.07, "charge_correction_in_that_eV": 0.13, "film's_bonds_changed": {"broken": {"Si–Si": 5}, "made": {"Si–Si": 4}}, "neighbours_Å": "Si 2.29, Si 2.33, Si 2.41, Si 2.42, Si 2.46, Si 2.63", "cell's_moment_μB": 1.0, "guest's_Hirshfeld_moment_μB": 0.26, "atoms_within_3.6_Å_of_the_guest_xyz": "Si -1.20 -0.58 1.86; Si -2.18 0.70 -0.45; Si 0.33 -2.31 -0.59; Si 1.17 0.55 2.04; Si 0.96 2.25 0.19; Si -0.47 0.18 -2.58"}, "cell 3": {"from_its_crystal_eV": 0.47, "charge_correction_in_that_eV": 0.1, "film's_bonds_changed": {"broken": {"Si–H": 1, "Si–Si": 4}, "made": {"Si–Si": 3}}, "neighbours_Å": "H 1.62, Si 2.38, Si 2.39, Si 2.50, Si 2.50, Si 2.54, Si 2.59, Si 2.85", "cell's_moment_μB": 1.0, "guest's_Hirshfeld_moment_μB": 0.03, "atoms_within_3.6_Å_of_the_guest_xyz": "H -0.57 -1.19 0.93; Si 0.06 -0.66 -2.28; Si 0.40 2.35 0.09; Si -2.43 -0.10 -0.58; Si 2.00 -0.89 1.21; Si -0.34 1.04 2.29; Si 1.77 -1.63 -0.96; Si 0.21 1.71 -2.27; H -0.74 3.28 0.32"}}}, "+2": {"mean_from_its_crystal_eV": {"r²SCAN": 0.9, "r²SCAN+rVV10": 0.94, "PBEsol": 0.62}, "mean_from_the_free_atom_eV": {"r²SCAN": -7.18, "r²SCAN+rVV10": -7.62, "PBEsol": -8.85, "HSE06": -6.51, "DD-PBE0": -7.18}, "r²SCAN_lowest_sites": {"cell 1": {"from_its_crystal_eV": 0.97, "charge_correction_in_that_eV": 0.4, "film's_bonds_changed": "none", "neighbours_Å": "Si 2.36, Si 2.40, Si 2.46, Si 2.48, Si 2.51, Si 2.56, Si 2.63", "cell's_moment_μB": 0, "atoms_within_3.6_Å_of_the_guest_xyz": "Si -0.07 0.98 2.14; Si -0.22 -1.59 1.78; Si 1.56 -1.54 -1.12; Si -2.32 -0.88 -0.05; Si 0.72 1.81 -1.59; Si -0.58 2.48 0.28; Si -1.09 -1.50 -1.86; Si -0.66 0.36 -3.27"}, "cell 2": {"from_its_crystal_eV": 0.79, "charge_correction_in_that_eV": 0.47, "film's_bonds_changed": {"broken": {"Si–Si": 6}, "made": {"Si–Si": 4}}, "neighbours_Å": "Si 2.28, Si 2.33, Si 2.43, Si 2.43, Si 2.44, Si 2.67", "cell's_moment_μB": 0, "atoms_within_3.6_Å_of_the_guest_xyz": "Si -1.11 -0.57 1.91; Si -2.12 0.83 -0.49; Si 0.51 -2.30 -0.59; Si 1.30 0.56 1.97; Si 1.03 2.21 0.09; Si -0.39 0.20 -2.63; Si -3.04 -1.29 -1.29"}, "cell 3": {"from_its_crystal_eV": 0.95, "charge_correction_in_that_eV": 0.48, "film's_bonds_changed": {"broken": {"Si–Si": 1}, "made": {"Si–Si": 1}}, "neighbours_Å": "Si 2.36, Si 2.38, Si 2.43, Si 2.47, Si 2.59, Si 2.60, Si 2.63, Si 2.65, Si 2.66", "cell's_moment_μB": 0, "atoms_within_3.6_Å_of_the_guest_xyz": "Si -0.03 0.23 -2.35; Si -2.02 -1.05 -0.69; Si 0.14 1.71 1.72; Si 1.80 1.38 -0.98; Si 0.65 -0.59 2.43; Si -1.96 1.70 -0.12; Si 2.06 -1.46 0.73; Si 1.31 -1.66 -1.59; Si -1.55 -1.34 1.69; Si 1.52 3.17 0.53"}}}, "+4": {"mean_from_its_crystal_eV": {"r²SCAN": 3.24, "r²SCAN+rVV10": 3.26, "PBEsol": 2.73}, "mean_from_the_free_atom_eV": {"r²SCAN": -4.85, "r²SCAN+rVV10": -5.3, "PBEsol": -6.74, "HSE06": -4.13, "DD-PBE0": -4.93}, "r²SCAN_lowest_sites": {"cell 1": {"from_its_crystal_eV": 3.16, "charge_correction_in_that_eV": 1.7, "film's_bonds_changed": {"broken": {"Si–H": 1, "Si–Si": 2}, "made": {"Si–H": 1, "Si–Si": 1}}, "neighbours_Å": "H 1.64, Si 2.36, Si 2.39, Si 2.44, Si 2.47, Si 2.51, Si 2.59, Si 2.65", "cell's_moment_μB": 0, "atoms_within_3.6_Å_of_the_guest_xyz": "H -0.52 0.05 1.56; Si 2.09 0.32 1.05; Si 0.22 -2.27 0.70; Si -1.44 1.91 0.48; Si -1.32 -1.73 -1.16; Si 1.21 2.19 -0.25; Si 0.70 -0.87 -2.34; Si -2.58 0.11 -0.58; H -0.75 -1.70 -2.68; H 1.44 2.54 -1.67"}, "cell 2": {"from_its_crystal_eV": 3.21, "charge_correction_in_that_eV": 1.48, "film's_bonds_changed": {"broken": {"Si–Si": 6}, "made": {"Si–Si": 4}}, "neighbours_Å": "Si 2.29, Si 2.32, Si 2.43, Si 2.43, Si 2.44, Si 2.66", "cell's_moment_μB": 2.0, "guest's_Hirshfeld_moment_μB": 0.03, "atoms_within_3.6_Å_of_the_guest_xyz": "Si -1.09 -0.60 1.92; Si -2.12 0.83 -0.46; Si 0.52 -2.30 -0.58; Si 1.32 0.54 1.97; Si 1.05 2.20 0.10; Si -0.38 0.22 -2.63; Si -3.01 -1.30 -1.27"}, "cell 3": {"from_its_crystal_eV": 3.34, "charge_correction_in_that_eV": 1.53, "film's_bonds_changed": {"broken": {"Si–H": 1, "Si–Si": 4}, "made": {"Si–Si": 4}}, "neighbours_Å": "H 1.62, Si 2.40, Si 2.41, Si 2.46, Si 2.47, Si 2.50, Si 2.54, Si 2.85", "cell's_moment_μB": 0, "atoms_within_3.6_Å_of_the_guest_xyz": "H -0.57 -1.18 0.95; Si 0.36 2.37 -0.01; Si -0.35 -0.70 -2.28; Si 1.94 -0.96 1.17; Si -2.42 -0.01 -0.50; Si -0.35 1.09 2.22; Si 1.61 -1.63 -1.11; Si 0.15 1.65 -2.31; H -0.79 3.28 0.25"}}}}, "charges_with_no_value": {"+3": "In r²SCAN a hole lies in the film, or in a new bond between its anions, in most or all of the cells."}, "doubts": ["Some of these results are doubtful; see the notes after them."], "notes_on_the_results": {"doubts": ["At charge −1 in cell 3, in r²SCAN, r²SCAN+rVV10, PBEsol, HSE06 and DD-PBE0, much of the spin lies in the film, away from the guest.", "At charge −1 in cell 3, the film is close to its structure at another charge, which ends 1.33 eV lower in r²SCAN once the guest is taken out, and that gain isn't counted here either.", "At charge 0 in cell 3, the film ends 1.33 eV lower in r²SCAN once the guest is taken out again, and that gain isn't counted.", "At charge +1 in cell 2, the program questions the state or energy in HSE06 and DD-PBE0 (gap_may_close).", "At charge +1 in cell 2, the charge may only just stay at the guest, as it didn't in the search's first look, which can have been at another site.", "At charge +1 in cell 3, in r²SCAN, r²SCAN+rVV10, PBEsol, HSE06 and DD-PBE0, a hole lies in the film, or in a new bond between its anions.", "At charge +1 in cell 3, the program questions the state or energy in HSE06 and DD-PBE0 (gap_may_close).", "At charge +1 in cell 3, the film ends 1.33 eV lower in r²SCAN once the guest is taken out again, and that gain isn't counted.", "At charge +2 in cell 2, the program questions the state or energy in HSE06 and DD-PBE0 (gap_may_close).", "At charge +2 in cell 3, a site that was lower only by the film's own settling was passed over.", "At charge +4 in cell 2, in r²SCAN, r²SCAN+rVV10, PBEsol, HSE06 and DD-PBE0, a hole lies in the film, or in a new bond between its anions.", "At charge +4 in cell 2, the state in PBEsol has a moment of about 0 μB, but the structure was found with 2.", "At charge +4 in cell 2, the program questions the state or energy in HSE06 and DD-PBE0 (gap_may_close).", "At charge +4 in cell 2, the program questions the state or energy in r²SCAN, r²SCAN+rVV10, HSE06 and DD-PBE0 (unconfirmed_state).", "At charge +4 in cell 3, the program questions the state or energy in HSE06 and DD-PBE0 (gap_may_close).", "At charge +4 in cell 3, the film is close to its structure at another charge, which ends 1.33 eV lower in r²SCAN once the guest is taken out, and that gain isn't counted here either."]}, "run_times": ["the guest's starting places, by geometry alone, 3 runs: 11 to 15 s each on 4 vCPUs (AMD EPYC 9755).", "relaxations with a learned potential, and not DFT, 36 runs (121 atoms): 2 to 27 s each on one shared H100.", "relaxations at each charge, in r²SCAN at the searches' cutoff, in our DFT code, 3 runs (121 atoms): 384 to 526 s each on one H100.", "single points in r²SCAN, then r²SCAN+rVV10, then PBEsol, with the search for lower states, in our DFT code, 18 runs (120 to 121 atoms): 88 to 1,066 s each on 8 vCPUs (AMD EPYC, AMD EPYC 9755).", "single points in HSE06, then DD-PBE0, with the search for lower states, in our DFT code, 3 runs (120 atoms): 24 to 35 s each on one H200.", "relaxations of the film with the guest taken out, in r²SCAN at the searches' cutoff, in our DFT code, 5 runs (120 atoms): 250 to 3,459 s each on 4 vCPUs (AMD EPYC 9755).", "single points in HSE06, then DD-PBE0, with the search for lower states, in our DFT code, 15 runs (121 atoms): 22 to 61 s each on one H100.", "relaxations at each charge, in r²SCAN at the searches' cutoff, in our DFT code, 7 runs (121 atoms): 709 to 7,081 s each on 4 vCPUs (AMD EPYC 9755).", "single points in r²SCAN, with the search for lower states, in our DFT code, 3 runs (120 atoms): 315 to 667 s each on 8 vCPUs (AMD EPYC 9755).", "the free atom in r²SCAN, in our DFT code (1 atoms): 30 s on 8 vCPUs (AMD EPYC).", "the free atom in r²SCAN+rVV10, in our DFT code (1 atoms): 38 s on 8 vCPUs (AMD EPYC).", "the free atom in PBEsol, in our DFT code (1 atoms): 22 s on 8 vCPUs (AMD EPYC).", "the free atom in HSE06, in our DFT code (1 atoms): 49 s on 8 vCPUs (AMD EPYC).", "the free atom in DD-PBE0, in our DFT code (1 atoms): 60 s on 8 vCPUs (AMD EPYC 9755).", "the guest's own crystal, relaxed in r²SCAN, in our DFT code (2 atoms): 19 s on 8 vCPUs (AMD EPYC).", "the guest's own crystal, relaxed in r²SCAN+rVV10, in our DFT code (2 atoms): 22 s on 8 vCPUs (AMD EPYC).", "the guest's own crystal, relaxed in PBEsol, in our DFT code (2 atoms): 13 s on 8 vCPUs (AMD EPYC)."]}